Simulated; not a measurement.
{"formula": "Cs2PuCl6", "space_group": "P-3m1", "property": "magnetic ground state among collinear orders", "method": {"name": "r²SCAN+U (U = 1 eV on Pu)", "program": "our DFT code", "known_error": "Our tests don't give its error for the magnetic order of a compound of Np or Pu, and it can choose the wrong order, or give one to a crystal that really has none."}, "notes": ["The moments are spins alone, and a site's is that within a sphere whose radius is about 0.4 of its atom's shortest bond.", "The values with spin–orbit coupling rest on a further run, with no atom moved and the spins started along c. All the others leave it out.", "The moments on plutonium are the spins alone, without the orbital moment, which opposes the spin and is usually as large or larger. The real moments on plutonium, and their order, may be quite different, or they may vanish."], "caution": "Some of these results are doubtful; see the notes after them.", "values": {"magnetic_order": "ferromagnetic", "kind_of_order_is_decided_in_this_method": false, "net_moment_μB_per_formula_unit": 4.0, "magnetisation_T": 0.16, "site_moments_μB": {"Pu": 3.86}, "with_spin_orbit": {"sizes_of_spin_moments_μB": {"Pu": 3.68}, "net_spin_moment_μB_per_formula_unit": 3.86}, "without_it_on_the_same_k_points": {"sizes_of_spin_moments_μB": {"Pu": 3.86}, "net_spin_moment_μB_per_formula_unit": 4.0}}, "structure": {"cell": {"a": 7.524, "c": 6.07}, "sites": [["Cs", "2d", "1/3", "2/3", 0.2656], ["Pu", "1a", 0, 0, 0], ["Cl", "6i", 0.1671, 0.8329, 0.7643]], "relaxed_in": "r²SCAN+U (U = 1 eV on Pu)", "starting_structure": "a measured one from the Crystallography Open Database"}, "ground_state": {"method": "r²SCAN+U", "program": "our DFT code", "energy_above_hull_meV_per_atom": 0}, "repeats": [{"of": "relaxation and ground state", "report": ["VASP relaxed Cs₂PuCl₆ again in r²SCAN+U, from our DFT code's structure and magnetic order, with VASP's own PAW files. Our DFT code's values are in brackets.", "It has space group P-3m1, with a = 7.527 Å (7.524 Å), c = 6.065 Å (6.070 Å), and no atom shifted by more than 0.002 Å within the cell.", "Formation energy: −2.270 eV per atom (−2.258).", "Volume: 33.07 Å³ per atom (33.07).", "Gap: 1.68 eV (1.59).", "Net moment: 4.00 μB per formula unit (4.00).", "Largest site moment: 3.85 μB (3.86).", "VASP's U acts within its atomic spheres, on other orbitals than our DFT code's, so the codes differ more than they would without a U. VASP's fitted energies for Pu and Cl were matched to our DFT code's results, so the formation energies agree partly by construction.", "VASP can't search for the lowest filling of the f orbitals, so it was started from the one that our DFT code found, and kept that. Started from free atoms instead, it finds another filling, with a gap of about 1.6 eV, 37 meV per atom higher."], "run_times": {"this_calculation": ["The learned potential PET-OMat, finite-difference Hessian to precondition DFT's relaxation (9 atoms): 9 s on 4 vCPUs (Intel Xeon).", "VASP, r²SCAN+U relaxation (9 atoms, 6×6×6 k-mesh, spin-polarised, 3 steps): 20 min on 32 vCPUs (AMD EPYC).", "VASP, r²SCAN+U single point (9 atoms, 6×6×6 k-mesh, spin-polarised): 14 min on 16 vCPUs (AMD EPYC).", "VASP, r²SCAN+U single point with band energies (9 atoms, 6×6×6 k-mesh, bands at 103 k-points, spin-polarised): 19 min on 16 vCPUs (AMD EPYC).", "Together these used 19 vCPU-hours."]}}], "notes_on_the_results": {"notes": ["The lowest orders that were compared lie within 1 meV per magnetic atom of each other, so in this method the crystal would order only below about 10 K, if at all, unless other pairs of spins couple more strongly.", "The magnetic order is undecided, since the lowest states are too close to rank with confidence. One of them has opposed spins and no net moment, and the values are for another.", "This is the lowest state found from six collinear starts. With the full k-points, and relaxed only where that promised a gain, the best other state, in which the share of Pu–Pu pairs that are opposed is none at 6.07 Å, all at 7.47 Å and half at 7.55 Å, lies within 0.1 meV per Pu of it. The gap depends on the order: in r²SCAN+U and on the same k-points, another state, with opposed spins and no net moment, has a gap that is 0.07 eV wider.", "An order of the f orbitals strains the crystal by up to 0.7% and shifts atoms by up to 0.03 Å, which is averaged out in the structure that is given.", "The electrons with a U may settle in several states, and this is the lowest that a search found in this cell. The orbitals with a U have less symmetry than the starting structure, and the atoms were free to follow. A run that starts from free atoms' orbitals, with high parallel spins, ends instead in another insulating state. Before DFT's relaxation, which may have begun from a structure that a learned potential had relaxed, that lies 3 meV per atom above the lowest state that a search of the orbitals finds."]}}